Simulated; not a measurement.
{"formula": "Sc2HfIr2", "space_group": "P-3m1", "property": "Mössbauer parameters", "of": {"nucleus": "193Ir"}, "method": {"name": "r²SCAN", "program": "dft", "known_error": "These runs use's own PAW data, which differ from the ground state's."}, "notes": ["Spin–orbit coupling is left out, which can move the gradients at and beside Hf and Ir. In our tests it moved some heavy elements' by next to nothing, and Bi's in Bi₂Se₃ by over half."], "structure": {"cell": {"a": 4.467, "c": 5.702}, "sites": [["Sc", "2d", "1/3", "2/3", 0.3453], ["Hf", "1a", 0, 0, 0], ["Ir", "2d", "1/3", "2/3", 0.8397]], "relaxed_in": "r²SCAN", "starting_structure": "a calculated one from the Alexandria database"}, "values": {"sites": {"Ir": {"isomer_shift_mm_per_s": 2.23, "quadrupole_splitting_mm_per_s": -1.37, "Vzz_1e21_V_per_m2": -8.91, "asymmetry": 0, "Vzz_axis": "along c (towards a neighbouring Sc)"}}}, "ground_state": {"method": "r²SCAN", "program": "dft", "energy_above_hull_meV_per_atom": 33, "magnetic_order": "none"}, "notes_on_the_results": {"notes": ["The parameters are for atoms at rest. Velocities are for the γ ray of 73 keV. The splitting has the sign of eQVzz, for the ground level's tabulated quadrupole moment Q of +751 mb (Stone, IAEA, INDC(NDS)-0833, 2021).", "By Löwdin's projections in the DFT code, Ir's d orbitals hold 8.11 electrons, and dxy + dx²−y² − (dxz + dyz)/2 − dz² is −0.05, with z along the axis of Vzz. These counts move charge from anions to cations, so they compare only between sites with like neighbours, and to about 0.03 electron. A positive imbalance makes Vzz more positive, but uneven p orbitals, which aren't counted, often outweigh it.", "The isomer shift is against Ir metal, from the density at the nucleus by a straight line that is fitted to the measured shifts of 7 sites. So few sites make the known error itself unsure, and five of them are complex ions, which we calculated in salts of our own choice."]}, "run_times": {"this_property": ["r²SCAN single point with electric field gradients (5 atoms, 3,888 k-points): 46 s on 4 vCPUs (Intel Xeon).", "r²SCAN single point with electric field gradients on a coarser k-mesh as a check (5 atoms, 2,156 k-points): 59 s on 4 vCPUs (Intel Xeon).", "r²SCAN single point (5 atoms, 972 k-points): 16 s on 4 vCPUs (AMD EPYC).", "Together these used 8.1 vCPU-minutes."]}}